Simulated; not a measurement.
{"step": "Si–Si + NH₃ → Si–NH₂ + H–Si", "site": "a vacancy of O", "place": "0.1 Å into the amorphous SiO₂ from interface 1, strained Si₀.₇₅Ge₀.₂₅(001) under SiO₂", "stack": "SiO₂ on strained Si₀.₇₅Ge₀.₂₅(001)", "series": ["the reactions of one O vacancy (at O203, a vacancy of O) in a stack of SiO₂ on strained Si₀.₇₅Ge₀.₂₅(001), by the reagent", "the step Si–Si + NH₃ → Si–NH₂ + H–Si, at the O vacancy of amorphous SiO₂ in a stack of SiO₂ on strained Si₀.₇₅Ge₀.₂₅(001), by its depth at interface 1, strained Si₀.₇₅Ge₀.₂₅(001) under SiO₂", "Si–Si + NH₃ → Si–NH₂ + H–Si, at the vacancy that O203 leaves in a stack of SiO₂ on Si(001) (model 3), and in stacks of the same bonding, by the channel's share of Ge"], "model": "The clean cell has 208 atoms and is 10.9 × 10.9 Å in the plane. It repeats 18 Å of Si₀.₇₅Ge₀.₂₅ and 12 Å of amorphous SiO₂, with no vacuum. In the plane the Si₀.₇₅Ge₀.₂₅ has r²SCAN's lattice constant of Si (a = 5.444 Å). The alloy is ordered, but its atoms that bond to the film's anions are all Si, and so are those that bear H. Its band edges are those of a 16-atom cell of another order, which in r²SCAN lay within 0.06 eV (about 10% of the gap) of the mean of six random 64-atom ones. The film is one small, fully bonded network of about 2.2 g/cm³, which stands in for the glass. The channel's atoms with one, two and three bonds to O number 2, 5 and 2 at interface 1, and 2, 5 and 0 at interface 2. The cell has the bonds of a model of SiO₂ on Si(001). That is one of 48 networks that were annealed by switching bonds under a model of springs, with six H atoms on chosen sorts of site. The learned potential PET-MAD relaxed the lowest, and r²SCAN chose among eight for a low energy, a clean gap, a small field in the channel and a usual density. The cell was aged until 47 anneals and pushes with PET-MAD proposed nothing that r²SCAN put 0.01 eV lower. r²SCAN then relaxed its atoms and its period. A real interface has many local structures, and this is only one. The disorder of so small a cell leaves a built-in field of about 0.5 V/nm in the film, in HSE06, which shifts its levels with depth. The alloy's order has two planes of pure Si and two of half Ge in turn, which a trend with depth will follow. The three planes beside interface 2 have no Ge.", "method": "Plane-wave PAW DFT in our DFT code, with waves that fade out about a cutoff of 510 eV and end at 561, the one k-point (¼, ¼, ¼) and 0.01 eV of Gaussian smearing. A model of springs sketched routes for this step, with its possible partners and the sides from which they meet. PET-MAD and another learned potential followed those, and proposed 8 routes. The meta-GGA r²SCAN took a single point at each one's top, and relaxed the ends of each, with all atoms free in a fixed lattice. It ran a climbing-image nudged elastic band of five inner images on 4 of them, and the one with about the lowest top is given, with a preference for the named bonds and for low ends. The screened hybrid HSE06 then relaxed that route's ends and band again. The values in the double range-separated hybrid HISS are single points on HSE06's structures. The values in r²SCAN+rVV10 and the GGA RPBE are single points on r²SCAN's structures. The periodic images of each stage's fitted dipole are removed by this study's own model of layered dielectrics. Every functional's start, top and end were solved with a search for lower electronic states. This is one step at one site of one model, and another mechanism can be lower. The energies have no vibrations, tunnelling or temperature.", "known_errors": "Against 10 measured activation energies of H₂'s reaction with dangling bonds and of the H's loss, with zero-point terms, HSE06 was 0.35 eV off on average (16% of their size). That missed our marks, but beat predicting no change between like cases. The others' mean misses were: HISS 0.36 eV (17%), r²SCAN 0.39 eV (18%). At the Si and Ge of a channel, its barriers counted from H₂ in the gas were on average 0.33 eV too low (21%), and its energies to free an H atom 0.48 eV too high (18%). Some of the measured barriers count from H₂ dissolved in the oxide, which could move that first error by 0.1 eV (6%) either way. Those are all in Si, SiGe, SiC or SiO₂, and no other material's, passivant's or step's energy was checked. In 162 cases drawn at random, a wider search from another seed found a top over 0.1 eV lower in r²SCAN for 11, by up to 1.05 eV (65% of its barrier). In 124 cases, VASP's r²SCAN barrier on the same structures differed by 0.01 eV on average (0.9%). A site alone was relaxed once from the clean stack's structure, with no search for lower forms. ", "notes": ["In HSE06 and r²SCAN the step between the relaxed ends differs from its name, as Si123–N209 also forms and Si98–N209 is bonded at both ends."], "conventions": "The reaction energy is the end's less the start's. Each is this route's own local minimum, with the reactants or the products side by side, and their lowest form can lie well under it. Atoms keep their numbers in the clean stack, but for added ones and the site's own H, which follow those, and z runs across the layers. Each near atom is given in one periodic image, so a bond may cross the cell's edge. An IAO charge is an atom's charge in our DFT code's intrinsic atomic orbitals.", "bonds_in_HSE06": {"broken": ["Si98–Si123", "N209–H212"], "formed": ["Si123–N209", "Si123–H212"]}, "barrier_eV": {"HSE06": 1.13, "HISS": 1.15}, "reverse_barrier_eV": {"HSE06": 1.98, "HISS": 2.13}, "reaction_energy_eV": {"HSE06": -0.86, "HISS": -0.98}, "agreement_of_the_functionals": {"spread_of_the_barrier": "0.17 eV, or 15% of HSE06's barrier", "all_give_the_reaction_energy_one_sign": true}, "paths": {"HSE06": {"distance_along_it_angstrom": [0.0, 1.62, 3.25, 5.03, 6.41, 7.65, 8.92], "uncorrected_energy_eV": [0.0, 0.03, 0.58, 1.11, -0.39, -0.65, -0.87], "lengths_angstrom": {"Si98–Si123": [2.52, 2.53, 3.04, 3.83, 3.76, 3.48, 3.29], "Si98–N209": [2.0, 1.98, 1.87, 1.8, 1.71, 1.76, 1.8], "Si123–N209": [3.06, 3.01, 2.98, 2.93, 2.94, 2.28, 1.95], "Si123–H212": [2.94, 2.66, 2.37, 1.85, 1.45, 1.48, 1.53], "N209–H212": [1.01, 1.01, 1.02, 1.11, 2.33, 2.36, 2.38]}}}, "rates": {"about": "Estimates as (kT/h) exp(−barrier/kT), with any zero-point term above, and with no entropy or tunnelling. They are for atoms that already lie as at that end, so the supply of a reactant isn't in them. A barrier under 0.15 eV has none, nor has a path with no top between its ends, or an end that is held or that lies over a dip. The isotope ratio is from the harmonic partition functions of the modes above. An error of 0.1 eV is a factor of 18 at 125 °C, and of 6 at 400 °C.", "forward at 125 °C": {"log10_per_second": {"HSE06": -0.2, "HISS": -0.5}, "spread_in_decades": 2.2, "rate_over_that_with_D_for_every_moving_H": 2.1}, "forward at 400 °C": {"log10_per_second": {"HSE06": 5.4, "HISS": 5.2}, "spread_in_decades": 1.3, "rate_over_that_with_D_for_every_moving_H": 1.5}, "reverse at 125 °C": {"log10_per_second": {"HSE06": -12.4, "HISS": -14.3}, "spread_in_decades": 2.7, "rate_over_that_with_D_for_every_moving_H": 0.9}, "reverse at 400 °C": {"log10_per_second": {"HSE06": -1.8, "HISS": -2.9}, "spread_in_decades": 1.5, "rate_over_that_with_D_for_every_moving_H": 0.9}}, "electrons_in_HSE06": {"gap of Si₀.₇₅Ge₀.₂₅, eV": 0.91, "start": {"iao_charges": {"N209": -0.69, "H210": 0.33, "H211": 0.33, "H212": 0.32, "Si123": 1.35, "Si98": 0.59}}, "top": {"iao_charges": {"N209": -0.74, "H210": 0.35, "H211": 0.34, "H212": 0.2, "Si123": 1.01, "Si98": 0.93}, "localised orbitals over the valence edge of Si₀.₇₅Ge₀.₂₅": [{"eV": -0.21, "spin": "both", "filling": 1.0, "largest_shares": {"Si123": 0.33, "H212": 0.2, "O171": 0.07, "O152": 0.07}}]}, "end": {"iao_charges": {"N209": -0.82, "H210": 0.34, "H211": 0.34, "H212": -0.28, "Si123": 1.52, "Si98": 0.92}}}, "ends_in_HSE06": {"start": [{"atom": "N209", "bonds_angstrom": {"H212": 1.01, "H211": 1.011, "H210": 1.015, "Si98": 2.002}, "bond_angles_degrees": [106.4, 107.2, 107.6, 108.3, 108.3, 118.5]}, {"atom": "H210", "bonds_angstrom": {"N209": 1.015}}, {"atom": "H211", "bonds_angstrom": {"N209": 1.011}}, {"atom": "H212", "bonds_angstrom": {"N209": 1.01}}, {"atom": "Si123", "bonds_angstrom": {"O171": 1.643, "O188": 1.645, "O152": 1.657, "Si98": 2.517}, "bond_angles_degrees": [104.9, 105.6, 105.8, 106.7, 116.2, 116.5]}, {"atom": "Si98", "bonds_angstrom": {"O208": 1.728, "N209": 2.002, "Si90": 2.356, "Ge95": 2.374, "Si123": 2.517}}], "end": [{"atom": "N209", "bonds_angstrom": {"H211": 1.022, "H210": 1.023, "Si98": 1.802, "Si123": 1.947}, "bond_angles_degrees": [102.6, 104.6, 105.3, 109.6, 110.3, 122.4]}, {"atom": "H210", "bonds_angstrom": {"N209": 1.023}}, {"atom": "H211", "bonds_angstrom": {"N209": 1.022}}, {"atom": "H212", "bonds_angstrom": {"Si123": 1.531}}, {"atom": "Si123", "bonds_angstrom": {"H212": 1.531, "O171": 1.669, "O152": 1.681, "O188": 1.685, "N209": 1.947}}, {"atom": "Si98", "bonds_angstrom": {"O208": 1.64, "N209": 1.802, "Ge95": 2.295, "Si90": 2.304}, "bond_angles_degrees": [97.3, 105.0, 109.5, 111.3, 113.0, 118.6]}]}, "near_atoms_in_HSE06_angstrom": {"start": {"H212": [-1.81, -0.48, 0.97], "N209": [-1.92, 0.34, 0.4], "H211": [-2.9, 0.41, 0.16], "H210": [-1.7, 1.15, 0.96], "Si123": [1.0, -0.52, 0.1], "O188": [0.34, -0.82, 1.57], "Si98": [-0.85, 0.48, -1.29], "O171": [1.58, -1.98, -0.41], "O152": [2.31, 0.44, 0.38], "O157": [-1.95, -1.33, 2.73], "Si127": [-0.4, -1.76, 2.65], "Ge95": [0.59, 1.56, -2.83], "O208": [-1.89, 1.85, -1.4], "O108": [-2.87, -1.5, -1.25], "O200": [-0.36, 3.4, 0.98], "Ge103": [1.81, 3.08, -1.31], "Si125": [2.88, 1.97, 0.58], "Si90": [-2.01, -1.07, -2.64], "O172": [-0.39, -3.3, 2.17], "Si101": [2.17, -2.88, -1.64], "O198": [0.46, 2.63, 3.43], "Si124": [-3.42, -0.84, 3.22], "O166": [-3.52, 0.78, 2.99], "Si117": [-0.55, 3.56, 2.59], "H109": [4.48, -0.07, -0.45], "Si85": [1.88, 0.09, -4.25], "Si94": [3.27, -1.41, -3.09], "Si99": [-3.27, 2.63, -1.75], "O183": [-2.05, 3.05, 2.92], "O177": [-4.52, -1.53, 2.27], "Si97": [-4.38, -2.08, -1.31], "Si126": [-2.75, 1.93, 3.85], "Si84": [-0.82, 2.81, -4.34], "O190": [-4.01, 3.13, -0.38], "Si102": [4.95, -0.43, -1.81]}, "top, those over 0.1 Å from the start": {"H212": [0.0, 0.0, 0.0], "N209": [-1.1, 0.12, -0.08], "H211": [-1.57, -0.75, 0.15], "H210": [-1.45, 0.86, 0.51], "Si123": [1.7, -0.66, 0.34], "O188": [0.92, -0.98, 1.8], "Si98": [-1.21, 0.59, -1.82], "O171": [2.15, -2.21, -0.09], "O152": [3.02, 0.25, 0.87], "O157": [-1.68, -1.08, 2.45], "Si127": [-0.2, -1.71, 2.66], "Ge95": [0.66, 1.54, -2.76], "O208": [-2.29, 1.74, -1.48], "O108": [-2.86, -1.51, -1.39], "Ge103": [1.92, 2.9, -1.11], "Si125": [3.15, 1.86, 0.83], "Si90": [-2.21, -1.15, -2.92], "Si101": [2.27, -2.92, -1.54], "Si124": [-3.15, -0.71, 3.03], "O166": [-3.35, 0.91, 2.87], "Si117": [-0.48, 3.62, 2.65], "H109": [4.57, -0.03, -0.53], "Si99": [-3.5, 2.73, -1.89], "O183": [-2.0, 3.24, 3.04], "O177": [-4.27, -1.41, 2.11], "Si126": [-2.71, 2.03, 3.84], "O190": [-4.01, 3.31, -0.47]}, "end, those over 0.1 Å from the start": {"H212": [1.66, -0.22, -1.29], "N209": [-0.41, 0.03, -0.14], "H211": [-1.09, -0.59, 0.29], "H210": [-0.48, 0.87, 0.44], "Si123": [1.39, -0.65, 0.16], "O188": [0.85, -0.97, 1.72], "Si98": [-0.99, 0.55, -1.76], "O171": [1.65, -2.25, -0.21], "O152": [2.59, 0.4, 0.71], "O157": [-1.71, -1.06, 2.37], "Si127": [-0.24, -1.7, 2.62], "Ge95": [0.7, 1.63, -2.88], "O208": [-2.17, 1.57, -1.25], "O108": [-2.79, -1.46, -1.31], "Ge103": [1.9, 3.03, -1.2], "Si125": [3.01, 1.95, 0.75], "Si90": [-2.11, -1.15, -2.84], "Si101": [2.17, -2.98, -1.57], "Si124": [-3.17, -0.73, 3.01], "O166": [-3.41, 0.88, 2.89], "Si99": [-3.37, 2.56, -1.74], "O183": [-2.02, 3.21, 3.0], "O177": [-4.31, -1.46, 2.13]}}, "run_times": ["r²SCAN relaxation in our DFT code (208 atoms): 37 s on 16 vCPUs (AMD EPYC).", "r²SCAN single point with a search for lower states in our DFT code, 5 runs (207 to 211 atoms): 87 to 240 s each on 16 vCPUs (AMD EPYC, Intel Xeon).", "sketches of the reaction's routes from a model of springs: 4 s on 2 vCPUs (AMD EPYC).", "searches for saddles and their ends with a learned potential, and not DFT (211 atoms): 188 s on one shared H100.", "r²SCAN single point in our DFT code, 8 runs (211 atoms): 26 to 76 s each on 16 vCPUs (AMD EPYC, Intel Xeon).", "r²SCAN relaxation of a reaction's end in our DFT code, 17 runs (207 to 211 atoms): 64 to 384 s each on 16 vCPUs (AMD EPYC, Intel Xeon, Intel Xeon 6975P-C).", "search of the reaction's routes with the learned potential PET-MAD (211 atoms): 730 s on 16 vCPUs (Intel Xeon).", "r²SCAN elastic band in our DFT code, 4 runs (211 atoms): 1,147 to 4,794 s each on 16 vCPUs (AMD EPYC, Intel Xeon).", "HSE06 relaxation in our DFT code (208 atoms): 221 s on 16 vCPUs (AMD EPYC).", "HSE06 single point with a search for lower states in our DFT code, 5 runs (207 to 211 atoms): 29 to 34 s each on one H100.", "HSE06 relaxation of a reaction's end in our DFT code, 2 runs (211 atoms): 171 to 549 s each on 16 vCPUs (AMD EPYC, Intel Xeon).", "HSE06 elastic band in our DFT code (211 atoms): 120 s on one H100.", "HSE06 relaxation of a reaction's end in our DFT code (207 atoms): 14 s on one H100.", "HISS single point with a search for lower states in our DFT code, 4 runs (207 to 211 atoms): 44 to 46 s each on one H100.", "HISS single point with a search for lower states in our DFT code (208 atoms): 58 s on one H200.", "RPBE single point with a search for lower states in our DFT code, 5 runs (207 to 211 atoms): 51 to 182 s each on 16 vCPUs (AMD EPYC, Intel Xeon, Intel Xeon 6975P-C).", "r²SCAN+rVV10 single point with a search for lower states in our DFT code, 5 runs (207 to 211 atoms): 75 to 189 s each on 16 vCPUs (AMD EPYC, Intel Xeon).", "r²SCAN displacements of hydrogen in our DFT code, 3 runs (211 atoms): 118 to 123 s each on 16 vCPUs (AMD EPYC)."]}